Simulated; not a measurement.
{"formula": "Ba2SrTaO6", "space_group": "C2/m", "property": "Bader charges", "method": {"name": "r²SCAN, with Bader's analysis of the density", "program": "our DFT code", "known_error": "In our tests on over 100 crystals, our DFT code's and VASP's mean charges of an element differed by 0.01 e in the median, and by about 0.3 e at most, in perchlorates, where our DFT code's match a calculation with all the electrons."}, "notes": ["A Bader charge is not an oxidation state: in a salt it's usually smaller, and in an alloy it also counts how the atoms share the space.", "Our own script averages the atoms' charges, and gives any maximum of the density on a bond between two like atoms of a non-metal or metalloid to those atoms.", "Electrons between the atoms, as in an electride, count as an atom's unless the density has a maximum there.", "The values leave out spin–orbit coupling.", "The remaining notes are on the crystal's structure and ground state.", "r²SCAN can give a metal moments that are too large, or that the real one lacks, and can choose the wrong order."], "caution": "The crystal's structure or ground state is in some doubt; see the notes after the results.", "structure": {"cell": {"a": 10.536, "b": 6.101, "c": 6.205, "beta": 124.66}, "sites": [["Ba", "4i", 0.2458, 0, 0.7349], ["Sr", "2a", 0, 0, 0], ["Ta", "2d", 0, 0.5, 0.5], ["O", "4i", 0.2792, 0, 0.1965], ["O", "8j", 0.0478, 0.2709, 0.3276]], "relaxed_in": "r²SCAN", "starting_structure": "a calculated one from the Alexandria database"}, "values": {"mean_charges_e": {"Ba": 1.59, "Sr": 1.59, "Ta": 3.0, "O": -1.3}, "mean_basin_volumes_Å3": {"Ba": 24.2, "Sr": 15.8, "Ta": 8.9, "O": 15.2}}, "ground_state": {"method": "r²SCAN", "program": "our DFT code", "energy_above_hull_meV_per_atom": 79, "magnetic_order": "ferromagnetic", "kind_of_order_is_decided_in_this_method": false}, "notes_on_the_results": {"notes": ["The remaining notes are on the crystal's structure and ground state.", "The magnetic order is undecided, since the lowest states are too close to rank with confidence.", "The crystal's carriers and moments are those of holes in its anions' p bands. A functional without exact exchange spreads such holes too far, and so can a hybrid on the same symmetric structure. A real crystal would probably trap them, on single anions or in bonds between two, and not be a magnetic metal."]}, "run_times": {"this_property": ["Our DFT code, r²SCAN single point with Bader charges (10 atoms, 8×8×8 k-mesh, spin-polarised): 35 s on 16 vCPUs (AMD EPYC)."]}}